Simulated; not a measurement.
{"formula": "Ca3ScAl8", "space_group": "R3m", "property": "surface energy and work function", "of": {"face": "(0 0 0 1)", "terminations": ["half a plane of Ca, with 3 Al at 1.75 Å and Sc at 3.40 Å beneath it as cut", "half a plane of Ca, with Al at 0.58 Å, Ca at 1.15 Å, 3 Al at 2.91 Å and Ca at 4.56 Å beneath it as cut"]}, "method": {"name": "r²SCAN on a slab", "program": "dft", "known_error": "In our r²SCAN tests, work functions were 0.2 eV too low on average and up to 0.7 (37 faces of 16 crystals), and five elements' mean surface energies within 21% of measurement; compounds' are untested."}, "notes": ["The surface stress is rough: in our test on one face of a metal, it went from 0.8 to 1.9 N/m with the mesh and the thickness.", "The cut leaves half of one plane on each side, and a face that ends in a whole plane can have very different values.", "The cut breaks 33.6 Ca–Al (3.27 to 3.33 Å), 11.2 Al–Al (2.82 Å), 5.6 Ca–Ca (3.41 Å) and 1.9 Ca–Sc (3.40 Å) bonds per nm², for the two new faces together.", "The slab's two sides differ, so its energy and stress are their means, and any pair of numbers is in the order of the terminations.", "The slab is bare and stoichiometric. A learned potential (PET-OMat) chose its cut and starting positions, from which r²SCAN relaxed it, with its middle held. A reconstruction may have been missed, and no other thickness was tried."], "values": {"mean_surface_energy_J_per_m2": 1.02, "work_function_eV": [2.44, 3.11], "mean_tensile_surface_stress_averaged_over_directions_N_per_m": 1.2, "outer_atoms_move_out_from_slab_middle_A": [{"Ca": -0.09}, {"Ca": -0.05}]}, "structure": {"cell": {"a": 5.566, "c": 27.252}, "sites": [["Ca", "3a", 0, 0, 0], ["Ca", "3a", 0, 0, 0.1253], ["Ca", "3a", 0, 0, 0.5008], ["Sc", "3a", 0, 0, 0.6256], ["Al", "3a", 0, 0, 0.3127], ["Al", "3a", 0, 0, 0.8128], ["Al", "9b", 0.1661, 0.8339, 0.8982], ["Al", "9b", 0.168, 0.832, 0.3941]], "relaxed_in": "r²SCAN", "starting_structure": "a calculated one from the Alexandria database", "slab": {"atoms": 48, "thickness_A": 18.2, "surface_cell": {"a": 5.57, "b": 9.64, "gamma": 90.0}}}, "ground_state": {"method": "r²SCAN", "program": "dft", "energy_above_hull_meV_per_atom": 27, "magnetic_order": "none"}, "notes_on_the_results": {"notes": ["Another cut of this face gives 1.04 J/m², as the mean of its two sides."]}, "run_times": {"this_property": ["The learned potential PET-OMat, first guess at the structure, which DFT may not use (12 atoms): 9 s on 4 vCPUs (Intel Xeon).", "The learned potential PET-OMat, screening and relaxations of candidate slabs, 3 runs (at most 112 atoms): from 49 s (1 face) to 6.1 min (12 faces) on 16 vCPUs, summing to 8.5 min.", "r²SCAN relaxation in a fixed cell, 6 runs (cell with vacuum): from 10 s (24 atoms, 49 k-points, 5 steps) to 2.3 min (48 atoms, 28 k-points, 5 steps) on 16 vCPUs, summing to 6.6 min.", "r²SCAN single point, 11 runs: from 21 s (24 atoms, 100 k-points, cell with vacuum) to 82 s (36 atoms, 60 k-points, cell with vacuum) on 16 vCPUs, summing to 9.3 min.", "Together these used 6.5 vCPU-hours.", "These runs were for 6 cuts of its faces together."]}}